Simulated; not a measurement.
{"formula": "V5Ru6Si", "space_group": "P2/m", "property": "electric field gradients and quadrupole couplings", "method": {"name": "r²SCAN", "program": "dft", "known_error": "In our tests on 74 crystals, none a known magnet or with a U, 83 quadrupole couplings lay typically 10% from the measured ones, but small ones can be far off, and in four salts with nearly degenerate d orbitals Fe's Mössbauer splittings were mostly 1.6 to 3 times too large."}, "notes": ["The gradients are for atoms at rest. Vzz is the tensor's principal value of largest size. A coupling is the size of eQVzz/h, for the isotope's tabulated quadrupole moment Q (Stone, IAEA, INDC(NDS)-0833, 2021). A site's number counts its element's sites in the structure's order.", "The gradients are those of the magnetic state, whose order, uneven filling of the orbitals or slight distortion can give a site a gradient or an asymmetry that the structure's symmetry forbids. Where it makes a site's atoms differ, the largest is given. An NQR line leaves out the hyperfine field of that order, which would split it.", "The remaining notes are on the crystal's structure and ground state.", "r²SCAN can give a metal moments that are too large, or that the real one lacks, and can choose the wrong order."], "caution": "Some of these results are doubtful; see the notes after them.", "structure": {"cell": {"a": 4.248, "b": 5.827, "c": 6.643, "beta": 105.24}, "sites": [["V", "1a", 0, 0, 0], ["V", "2m", 0.3578, 0, 0.6521], ["V", "2n", 0.3595, 0.5, 0.6553], ["Ru", "2j", 0.5, 0.2515, 0], ["Ru", "4o", 0.1285, 0.2515, 0.3168], ["Si", "1b", 0, 0.5, 0]], "relaxed_in": "r²SCAN", "starting_structure": "a calculated one from the Alexandria database"}, "values": {"sites": {"V1": {"Vzz_1e21_V_per_m2": 3.16, "asymmetry": 0.39, "Vzz_axis": "along b", "isotope": "51V", "quadrupole_coupling_size_MHz": 3.97, "highest_NQR_line_MHz": 0.837}, "V2": {"Vzz_1e21_V_per_m2": -1.09, "asymmetry": 0.0, "Vzz_axis": "towards a neighbouring V", "isotope": "51V", "quadrupole_coupling_size_MHz": 1.37, "highest_NQR_line_MHz": 0.294}, "V3": {"Vzz_1e21_V_per_m2": 1.88, "asymmetry": 0.48, "Vzz_axis": "at 63° to its shortest bond (to Ru)", "isotope": "51V", "quadrupole_coupling_size_MHz": 2.36, "highest_NQR_line_MHz": 0.493}, "Ru1": {"Vzz_1e21_V_per_m2": 2.11, "asymmetry": 0.85, "isotope": "101Ru", "quadrupole_coupling_size_MHz": 23.5, "highest_NQR_line_MHz": 6.37}, "Ru2": {"Vzz_1e21_V_per_m2": 1.64, "asymmetry": 0.83, "isotope": "101Ru", "quadrupole_coupling_size_MHz": 18.2, "highest_NQR_line_MHz": 4.96}, "Si": {"Vzz_1e21_V_per_m2": -0.96, "asymmetry": 0.75}}}, "ground_state": {"method": "r²SCAN", "program": "dft", "energy_above_hull_meV_per_atom": 1, "magnetic_order": "antiferromagnetic"}, "notes_on_the_results": {"notes": ["By Löwdin's projections, V1's d orbitals hold 3.79 electrons, and dxy + dx²−y² − (dxz + dyz)/2 − dz² is +0.16, with z along the axis of Vzz; V2's d orbitals hold 3.80 electrons, and dxy + dx²−y² − (dxz + dyz)/2 − dz² is −0.07, with z along the axis of Vzz; V3's d orbitals hold 3.80 electrons, and dxy + dx²−y² − (dxz + dyz)/2 − dz² is +0.08, with z along the axis of Vzz. These counts move charge from anions to cations, so they compare only between sites with like neighbours, and to about 0.03 electron. A positive imbalance makes Vzz more positive, but uneven p orbitals, which aren't counted, often outweigh it.", "At Ru1, Ru2 and Si, a coarser mesh of k-points may change the gradient by up to a quarter, or by 0.04 × 10²¹ V/m² where it is small.", "Where the asymmetry is near 1, Vzz's sign and axis say little.", "The remaining notes are on the crystal's structure and ground state.", "The crystal's relaxation began in space group Cmmm with 12 atoms in the primitive cell, and didn't keep that symmetry.", "Against the structure on which the magnetic orders were first compared, the lowest one's relaxation strains the crystal by up to 4.0% and shifts atoms by up to 0.14 Å."]}, "run_times": {"this_property": ["r²SCAN single point with electric field gradients, 2 runs (24 atoms, spin-polarised): 91 s (294 k-points) and 2.8 min (616 k-points) on 16 vCPUs (AMD EPYC).", "r²SCAN single point (24 atoms, 288 k-points, spin-polarised): 1.9 min on 16 vCPUs (AMD EPYC).", "Together these used 1.7 vCPU-hours."]}}